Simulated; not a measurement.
{"formula": "Y2In3PuTe6", "space_group": "C2/m", "property": "magnetic ordering temperature, exchange couplings and magnons", "method": {"name": "r²SCAN+rVV10 fit to collinear orders' energies, with a classical Monte Carlo", "program": "The DFT code and UppASD 6.0.2", "known_error": "Our tests had too few crystals with such spins to give its error."}, "notes": ["The couplings are from the energies of collinear orders, with the relaxed crystal held. 10 runs were made, in cells of up to 24 atoms. The k-meshes have 24 to 32 points.", "The Curie–Weiss temperature is much rougher than an ordering temperature, and can have the wrong sign where couplings compete.", "With the same couplings, quantum spins S would have mean-field and Curie–Weiss temperatures (S + 1)/S times as large as these classical ones.", "The remaining notes are on the crystal's structure and ground state.", "A partly filled 5f shell has several states in r²SCAN, and a calculation can end in one that is up to 0.1 eV per atom above the lowest, with another gap and another ranking of the magnetic orders.", "r²SCAN+rVV10 can choose the wrong magnetic order, or give one to a crystal that really has none."], "caution": "Some of these results are doubtful; see the notes after them.", "values": {"neel_temperature_K": null}, "structure": {"cell": {"a": 7.661, "b": 13.212, "c": 8.368, "beta": 107.65}, "sites": [["Y", "4g", 0, 0.1669, 0], ["In", "2c", 0, 0, 0.5], ["In", "4h", 0, 0.3339, 0.5], ["Pu", "2b", 0, 0.5, 0], ["Te", "4i", 0.2347, 0, 0.2222], ["Te", "8j", 0.2443, 0.3307, 0.2238]], "relaxed_in": "r²SCAN+rVV10", "starting_structure": "a calculated one from the Alexandria database"}, "ground_state": {"method": "r²SCAN+rVV10", "program": "dft", "energy_above_hull_meV_per_atom": 32, "magnetic_order": "antiferromagnetic"}, "notes_on_the_results": {"notes": ["The fit is too poor for any of the figures below to be given as a value. Such a misfit comes from couplings of more than two spins, from orbitals that are filled differently in different orders, or from longer couplings than could be fitted.", "They are fitted to E = −Σ J e·e over pairs of unit vectors, so a positive J favours parallel spins. There are 3 couplings, out to 8.4 Å, which take in those of longer bonds. Of the couplings, 1 is too small to tell from none, and taken as none. The fit misses the energies by 1.7 meV per spin, where those energies span 16 meV per spin. The spins are Pu 5.0 μB, by the orders' net moments. Spin–orbit coupling is left out, and the functional describes the f moments of Pu badly, so what follows may be far from the truth.", "The chief couplings in meV, each with the first atom's number of such neighbours and how their spins lie: Pu–Pu −2.59 (4 at 7.64 Å, opposed), −2.79 (2 at 8.37 Å, opposed).", "All of one atom's couplings add up to: Pu +15.9 meV. In such a sum each counts as positive where it favours this order. In the model, parallel spins lie 16 meV per spin above this order, with the structure held.", "In the model this order is stable against every small turn, so no spiral, canting or other order lies lower.", "In a classical Monte Carlo (UppASD) it orders at 45 K, against 62 K in mean field. The Curie–Weiss temperature is −62 K for these classical spins.", "Magnons, by UppASD's linear spin-wave theory without anisotropy: their band is 6.3 meV wide, and long waves travel at 5.1 km/s in the fastest direction and 2.7 in the slowest.", "The remaining notes are on the crystal's structure and ground state.", "The ground state's moments on plutonium are the spins alone, without the orbital moments that spin–orbit coupling brings. The real moments on plutonium, and their order, may be quite different, or they may vanish.", "The ground state's band edges weren't searched for again with spin–orbit coupling, so its gap with that may be too wide.", "In r²SCAN+rVV10, a gap as narrow as this crystal's is often half the real one, or less."]}, "run_times": {"this_property": ["r²SCAN+rVV10 single point, 10 runs (24 atoms, spin-polarised): from 2.2 min (30 k-points) to 55 min (24 k-points) on 16 vCPUs (Intel Xeon), summing to 1.9 h.", "UppASD, classical Heisenberg Monte Carlo temperature scan with the model's ground state and spin waves (2 spins and 6 couplings per cell, supercells of some thousands of spins): 20 s on 16 vCPUs (AMD EPYC).", "Together these used 30 vCPU-hours."]}}